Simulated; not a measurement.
{"formula": "Ti2Rh2SbAs", "space_group": "Pm", "property": "refractive index and optical absorption", "method": {"name": "r²SCAN by independent particles, moved to HSE06's gap, without excitons, local fields, phonons or spin–orbit coupling", "program": "dft", "known_error": "In our tests on 54 crystals with direct gaps over 1.2 eV, it missed the refractive index measured below the gap by 3% on average, while Abbe numbers were about a quarter too high, and absorption near the edge was often only half the measured."}, "notes": ["If p, d or f levels of Sb form a band edge, spin–orbit coupling mixes them, which can brighten a weak or forbidden transition, though not one that parity forbids, and can shrink the spread between polarisations.", "The onsets share the error of HSE06's gap. In our tests on 13 compounds of Ru, Rh or Os without moments, to which it gave under 2.3 eV, HSE06's gap was always wider than the measured one, by 0.35 eV on average."], "caution": "Some of these results are doubtful; see the notes after them.", "values": {"refractive_index_at_long_wavelengths": 3.93, "electronic_permittivity": 15.4, "refractive_index_at_589_nm": 4.89, "refractive_index_at_589_nm_by_polarisation": {"at 3° from a": 4.88, "along b": 4.88, "nearly perpendicular to the ab plane": 4.92}, "birefringence_at_long_wavelengths": 0.006, "birefringence_at_589_nm": 0.041, "abbe_number": null, "onset_of_direct_absorption_at_1_per_μm_eV": 2.1, "onset_above_band_gap_eV": 0.6, "onset_of_direct_absorption_at_10_per_μm_eV": 2.52, "direct_absorption_at_589_nm_per_μm": 1.0, "efficiency_of_an_ideal_solar_cell_0.5_μm_thick_by_direct_absorption_percent": 15.4}, "structure": {"cell": {"a": 10.365, "b": 4.228, "c": 10.377, "beta": 109.5}, "sites": [["Ti", "1a", 0, 0, 0], ["Ti", "1a", 0.242, 0, 0.7521], ["Ti", "1a", 0.4932, 0, 0.4865], ["Ti", "1a", 0.7484, 0, 0.2462], ["Ti", "1b", 0.1203, 0.5, 0.363], ["Ti", "1b", 0.3678, 0.5, 0.1224], ["Ti", "1b", 0.6268, 0.5, 0.8768], ["Ti", "1b", 0.8684, 0.5, 0.6208], ["Rh", "1a", 0.2417, 0, 0.9986], ["Rh", "1a", 0.4967, 0, 0.7472], ["Rh", "1a", 0.7386, 0, 0.4892], ["Rh", "1a", 0.9984, 0, 0.2416], ["Rh", "1b", 0.1186, 0.5, 0.6287], ["Rh", "1b", 0.3684, 0.5, 0.3623], ["Rh", "1b", 0.6286, 0.5, 0.1279], ["Rh", "1b", 0.8779, 0.5, 0.8781], ["Sb", "1a", 0.4963, 0, 0.9988], ["Sb", "1a", 0.7474, 0, 0.7461], ["Sb", "1a", 0.9955, 0, 0.4949], ["Sb", "1b", 0.3691, 0.5, 0.6189], ["As", "1a", 0.2455, 0, 0.2447], ["As", "1b", 0.1212, 0.5, 0.8745], ["As", "1b", 0.6196, 0.5, 0.3692], ["As", "1b", 0.8733, 0.5, 0.1222]], "relaxed_in": "r²SCAN", "starting_structure": "a calculated one from the Open Quantum Materials Database"}, "ground_state": {"method": "r²SCAN", "program": "dft", "energy_above_hull_meV_per_atom": 18, "magnetic_order": "none"}, "notes_on_the_results": {"notes": ["Every transition is moved up by 0.55 eV, which makes the least direct gap 1.52 eV, as in HSE06. The band gap in HSE06 is 1.50 eV, and without phonons nothing is absorbed between the two.", "The transition across r²SCAN's least direct gap, at Γ, is forbidden or nearly so: its Kane energy 2|p|²/m is under 0.01 eV. The first transition at that point whose mean Kane energy is 1 eV or more lies 1.16 eV higher.", "Direct absorption that is under 1 per μm, but can still matter in a thick piece, begins at the least direct gap of 1.52 eV.", "Some polarisation reaches 1 per μm at 1.99 eV, and at 2.18 eV all of them do, a spread of 0.20 eV. The first polarisation lies at 25° from c and the last nearly perpendicular to the bc plane, 73° apart.", "Up to 9 eV, the mean ε₂, smoothed by 0.1 eV, has peaks of 39 at 3.0 eV, 24 at 4.5 eV, 9.9 at 6.5 eV and 7.1 at 7.8 eV.", "Light of 589 nm lies above the direct gap, so the index there is the real part of a complex one, which we haven't tested and which can change fast with the wavelength. The mean index rises by 1.6976 from 656 to 486 nm, for an Abbe number of 2.3, which doesn't count, since the crystal absorbs at or near those wavelengths.", "Sunlight (AM1.5G) offers 29.1 mA/cm² above the band gap of 1.50 eV, of which a film 500 nm thick on a mirror, with no reflection at its front, absorbs 14.2. With only the radiative loss of a perfect absorber with that gap, a film's efficiency would be 15.4%.", "The remaining notes are on the crystal's structure and ground state.", "Without spin–orbit coupling, a narrow gap in r²SCAN of a compound of Sb, Te, Hg or Tl can be too wide as well as too narrow."]}, "run_times": {"this_property": ["HSE06 single point with band energies (24 atoms, 48 k-points, bands at 5 k-points): 76 s on 32 vCPUs (AMD EPYC).", "r²SCAN single point with independent-particle optics (24 atoms, 84 k-points, 42-point k-mesh for the optics, 341 bands, k·p interpolation between the k-points): 88 s on 16 vCPUs (AMD EPYC).", "r²SCAN single point with independent-particle optics (24 atoms, 84 k-points, 1 k-point for the optics, 113 empty bands): 80 s on 16 vCPUs (AMD EPYC).", "Together these used 85 vCPU-minutes."]}}